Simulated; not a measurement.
{"formula": "BaSn2F6", "space_group": "C2/c", "property": "phonon spectrum", "method": {"name": "harmonic phonons by finite displacements in r²SCAN", "program": "Our DFT code for the forces and phonopy 4.13 for the dynamical matrices, with our own scripts for the force constants, their interpolation and the sums", "known_error": "In our tests of r²SCAN, 11 of 136 crystals with a measured structure had an imaginary mode, and in 7 crystals whose lowest mode was at 20i to 73i cm⁻¹, VASP's lay within 9 cm⁻¹ of it. Those tests had phonopy's usual interpolation, and not this one, which hasn't been tested against measurement. It's least sure for the softest sound waves, which it can make too stiff or too soft, above all in layers, chains or molecules."}, "notes": ["The force constants are from frozen waves at 6 distinct wavevectors, on a superlattice that is at least 14 Å across.", "The LO–TO splitting is from Born charges and ε∞ found by perturbation theory in our DFT code with r²SCAN.", "The optical frequencies at Γ are without the shift of the longitudinal modes.", "The zone's boundary is listed only where a wave doubles the cell.", "A negative frequency is an imaginary one.", "Wavevectors q are in the reciprocal axes of the conventional cell.", "The values leave out spin–orbit coupling.", "The remaining notes are on the crystal's structure and ground state.", "The gap of a halide in r²SCAN is typically 25 to 35% too narrow, by our tests."], "caution": "Some of these results are doubtful; see the notes after them.", "structure": {"cell": {"a": 11.524, "b": 9.323, "c": 7.519, "beta": 129.46}, "sites": [["Ba", "4e", 0, 0.1535, 0.25], ["Sn", "8f", 0.1652, 0.4007, 0.0291], ["F", "8f", 0.112, 0.0768, 0.6885], ["F", "8f", 0.1938, 0.3906, 0.4365], ["F", "8f", 0.2481, 0.1611, 0.1347]], "relaxed_in": "r²SCAN", "starting_structure": "a calculated one from the Alexandria database"}, "values": {"has_imaginary_modes": true, "most_imaginary_frequency_cm-1": -21, "most_imaginary_at": "Γ", "highest_frequency_cm-1": 502, "optical_frequencies_at_gamma_cm-1": [-21, 49, 50, 65, 67, 74, 79, 80, 94, 96, 103, 105, 110, 117, 121, 124, 128, 129, 136, 146, 151, 160, 163, 169, 174, 183, 192, 194, 209, 214, 216, 230, 235, 237, 243, 268, 282, 282, 287, 290, 306, 340, 358, 364, 367, 375, 383, 401, 440, 444, 468], "highest_longitudinal_frequency_at_gamma_cm-1": 495, "frequencies_at_zone_boundary_cm-1": {"q = (0, 0, 1/2)": [20, 20, 41, 41, 51, 51, 63, 63, 84, 84, 87, 87, 99, 99, 105, 105, 118, 118, 125, 125, 138, 138, 150, 150, 160, 160, 178, 178, 185, 185, 202, 202, 227, 227, 237, 237, 252, 252, 274, 274, 287, 287, 298, 298, 345, 345, 369, 369, 395, 395, 421, 421, 466, 466], "q = (1/2, 1/2, 0)": [26, 32, 40, 48, 53, 60, 66, 69, 75, 76, 86, 93, 94, 106, 108, 110, 118, 123, 125, 125, 132, 136, 145, 147, 160, 161, 176, 178, 188, 193, 203, 209, 216, 224, 236, 241, 243, 257, 259, 269, 287, 297, 307, 309, 336, 342, 370, 372, 380, 391, 416, 450, 470, 476], "q = (1/2, 1/2, 1/2)": [27, 28, 39, 47, 51, 64, 64, 75, 76, 78, 83, 94, 98, 102, 106, 106, 118, 119, 120, 125, 135, 136, 154, 158, 158, 160, 168, 178, 186, 196, 207, 211, 217, 225, 236, 244, 246, 249, 264, 272, 281, 297, 308, 325, 332, 332, 369, 380, 380, 412, 414, 424, 460, 473], "q = (1, 0, 0)": [28, 29, 43, 48, 57, 57, 58, 65, 72, 80, 86, 99, 100, 110, 110, 110, 116, 117, 124, 126, 133, 137, 141, 154, 156, 156, 166, 179, 182, 192, 193, 212, 219, 235, 235, 244, 250, 254, 260, 262, 282, 290, 294, 303, 330, 365, 367, 387, 394, 402, 404, 429, 437, 502], "q = (1, 0, 1/2)": [34, 34, 46, 46, 51, 51, 73, 73, 75, 75, 85, 85, 94, 94, 108, 108, 113, 113, 124, 124, 141, 141, 151, 151, 168, 168, 173, 173, 181, 181, 202, 202, 226, 226, 237, 237, 250, 250, 274, 274, 284, 284, 297, 297, 348, 348, 372, 372, 383, 383, 453, 453, 458, 458]}, "dispersion_cm-1": {"(ζ, 0, 0)": {"ζ = 0": [-16, 0, 0, 0, 49, 50, 65, 67, 74, 80, 80, 94, 102, 103, 105, 110, 117, 121, 126, 128, 129, 136, 146, 151, 160, 163, 169, 174, 193, 194, 198, 209, 214, 226, 232, 235, 243, 252, 268, 282, 282, 287, 290, 306, 340, 358, 364, 367, 375, 383, 440, 444, 468, 495], "ζ = 1/2*": [17, 30, 34, 48, 56, 58, 60, 67, 68, 76, 80, 83, 102, 103, 113, 115, 117, 122, 124, 127, 131, 133, 147, 151, 158, 164, 164, 175, 187, 193, 199, 209, 217, 230, 237, 238, 241, 257, 262, 275, 282, 291, 294, 298, 336, 365, 370, 371, 379, 389, 420, 447, 456, 496], "ζ = 1": [28, 29, 43, 48, 57, 57, 58, 65, 72, 80, 86, 99, 100, 110, 110, 110, 116, 117, 124, 126, 133, 137, 141, 154, 156, 156, 166, 179, 182, 192, 193, 212, 219, 235, 235, 244, 250, 254, 260, 262, 282, 290, 294, 303, 330, 365, 367, 387, 394, 402, 404, 429, 437, 502]}, "(0, ζ, 0)": {"ζ = 0": [-21, 0, 0, 0, 50, 52, 65, 67, 74, 79, 80, 96, 103, 105, 110, 115, 117, 124, 125, 128, 129, 136, 146, 158, 160, 163, 169, 175, 183, 194, 209, 214, 216, 230, 235, 237, 243, 251, 269, 282, 282, 287, 303, 340, 358, 364, 367, 372, 383, 401, 403, 440, 444, 468], "ζ = 1/2*": [20, 31, 32, 41, 47, 58, 65, 70, 76, 81, 95, 97, 101, 101, 108, 111, 117, 122, 126, 126, 128, 141, 142, 151, 154, 165, 173, 178, 184, 200, 203, 208, 213, 230, 233, 241, 243, 256, 260, 274, 280, 300, 303, 322, 326, 366, 371, 379, 393, 402, 406, 432, 439, 487], "ζ = 1": [28, 29, 43, 48, 57, 57, 58, 65, 72, 80, 86, 99, 100, 110, 110, 110, 116, 117, 124, 126, 133, 137, 141, 154, 156, 156, 166, 179, 182, 192, 193, 212, 219, 235, 235, 244, 250, 254, 260, 262, 282, 290, 294, 303, 330, 365, 367, 387, 394, 402, 404, 429, 437, 502]}, "(0, 0, ζ)": {"ζ = 0": [-19, 0, 0, 0, 49, 50, 65, 67, 74, 80, 89, 94, 99, 103, 105, 110, 117, 121, 125, 128, 129, 136, 146, 151, 160, 169, 171, 174, 193, 194, 208, 209, 214, 230, 233, 235, 243, 245, 268, 282, 282, 288, 290, 306, 340, 358, 367, 375, 377, 383, 440, 444, 458, 468], "ζ = 1/4*": [-10, 18, 23, 44, 48, 53, 63, 70, 71, 80, 87, 93, 100, 102, 104, 105, 119, 121, 123, 130, 136, 137, 149, 153, 153, 168, 169, 175, 188, 196, 199, 210, 218, 229, 235, 236, 248, 255, 262, 282, 283, 291, 291, 304, 340, 353, 366, 377, 385, 390, 416, 450, 462, 464], "ζ = 1/2": [20, 20, 41, 41, 51, 51, 63, 63, 84, 84, 87, 87, 99, 99, 105, 105, 118, 118, 125, 125, 138, 138, 150, 150, 160, 160, 178, 178, 185, 185, 202, 202, 227, 227, 237, 237, 252, 252, 274, 274, 287, 287, 298, 298, 345, 345, 369, 369, 395, 395, 421, 421, 466, 466]}}, "density_of_states": {"bin_width_cm-1": 40, "percent_of_modes": [5, 13, 15, 13, 10, 10, 8, 7, 4, 7, 4, 4, 1], "percent_imaginary": 0.1}, "mean_frequency_cm-1": null, "zero_point_energy_meV_per_atom": null, "vibrational_entropy_J_per_K_mol_atoms": null, "isochoric_heat_capacity_J_per_K_mol_atoms": null}, "ground_state": {"method": "r²SCAN", "program": "our DFT code", "energy_above_hull_meV_per_atom": 30, "magnetic_order": "none"}, "notes_on_the_results": {"notes": ["For the interpolation, each force constant, apart from the dipoles' part, which is summed by Ewald's method, is shared among its pair's periodic images, with weights that fall as the seventh power of their distance, and the shares are then adjusted to meet Born and Huang's conditions of rotational invariance and zero stress. That leaves the modes at the superlattice's own wavevectors as they were calculated.", "There are imaginary modes at 1 of the 6 wavevectors that were calculated. The lowest calculated mode is 21i cm⁻¹ at Γ. It has 62% of its kinetic energy on Sn, 20% on F and 19% on Ba. F moves furthest. So the crystal would probably distort at 0 K, unless zero-point motion prevents it. Heat can make such a structure stable, which harmonic phonons can't show.", "The sums over the modes don't count as values, since they need every mode to be real. With every imaginary mode taken as a real one of the same size, the sums over the zone give a mean frequency of 200 cm⁻¹, a zero-point energy of 37.1 meV per atom, and at 298 K an entropy of 32.8 and a heat capacity of 22.6 J/(K·mol of atoms).", "The dispersion's lines are in the reciprocal axes of the conventional cell, and run from Γ up to the wave that doubles the primitive cell. A point with * is interpolated, which is least sure for the lowest branches, and can make a real mode imaginary, or an imaginary one real. At ζ = 0 the longitudinal modes have their shift for that direction.", "The remaining notes are on the crystal's structure and ground state.", "Another structure of this formula, one built by analogy in space group P-1, lies 24 meV per atom below the crystal."]}, "run_times": {"this_property": ["Our DFT code, r²SCAN single point, 29 runs (18 atoms, 32 k-points): 22 to 38 s each on 4 vCPUs (Intel Xeon), summing to 15 min.", "Our DFT code, r²SCAN single point, 96 runs (36 atoms, 16 k-points): 8 to 30 s each on 16 vCPUs, summing to 30 min.", "Our DFT code, r²SCAN DFPT permittivity and Born charges with their ground state (18 atoms, 3×3×3 k-mesh, further k-points of its own for the field's response): 20 s on 16 vCPUs (Intel Xeon).", "phonopy, phonon spectrum and thermal properties from given force constants (18 atoms): 8 s on 4 vCPUs (AMD EPYC).", "phonopy, phonon spectrum and thermal properties from given force constants (18 atoms): 65 s on 1 vCPU (Intel Xeon).", "phonopy, phonon density of states from given force constants (18 atoms): 21 s on 1 vCPU (Intel Xeon).", "phonopy, phonon dispersion from given force constants (18 atoms): 1 s on 1 vCPU (Intel Xeon).", "Together these used 9.2 vCPU-hours."]}}